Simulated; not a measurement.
{"formula": "C30H26Co3O16", "space_group": "P-1", "property": "electric field gradients and quadrupole couplings", "method": {"name": "r²SCAN+rVV10", "program": "dft", "known_error": "In our tests on 74 crystals, none a known magnet or with a U, 83 quadrupole couplings lay typically 10% from the measured ones, but small ones can be far off, and in four salts with nearly degenerate d orbitals Fe's Mössbauer splittings were mostly 1.6 to 3 times too large."}, "notes": ["The gradients are for atoms at rest. Vzz is the tensor's principal value of largest size. A coupling is the size of eQVzz/h, for the isotope's tabulated quadrupole moment Q (Stone, IAEA, INDC(NDS)-0833, 2021). A site's number counts its element's sites in the structure's order.", "The gradients are those of the magnetic state, whose order, uneven filling of the orbitals or slight distortion can give a site a gradient or an asymmetry that the structure's symmetry forbids. Where it makes a site's atoms differ, the largest is given. An NQR line leaves out the hyperfine field of that order, which would split it.", "Our tests had no ²H. Where water or a CH₃, NH₃ or NH₄ group turns, a measured coupling is an average, and can be far smaller.", "The remaining notes are on the crystal's structure and ground state.", "Without a U, the gap in r²SCAN+rVV10 of a compound with moments on an open d shell can be several times too narrow.", "r²SCAN+rVV10 can choose the wrong magnetic order, or give one to a crystal that really has none."], "caution": "Some of these results are doubtful; see the notes after them.", "structure": {"cell": {"a": 6.53, "b": 10.073, "c": 12.24, "alpha": 74.55, "beta": 75.76, "gamma": 86.04}, "sites": [["Co", "1a", 0, 0, 0], ["Co", "2i", 0.4833, 0.0905, 0.0814], ["H", "2i", 0.1144, 0.6275, 0.4929], ["H", "2i", 0.1055, 0.1267, 0.1756], ["H", "2i", 0.1131, 0.2973, 0.3394], ["H", "2i", 0.2003, 0.3669, 0.0553], ["H", "2i", 0.2022, 0.0201, 0.27], ["H", "2i", 0.2562, 0.8834, 0.1136], ["H", "2i", 0.3073, 0.5543, 0.1228], ["H", "2i", 0.2778, 0.2212, 0.92], ["H", "2i", 0.3225, 0.4283, 0.6669], ["H", "2i", 0.4322, 0.6095, 0.7428], ["H", "2i", 0.4298, 0.1567, 0.3628], ["H", "2i", 0.5088, 0.2744, 0.875], ["H", "2i", 0.5111, 0.0787, 0.5599], ["C", "2i", 0.0005, 0.5755, 0.2332], ["C", "2i", 0.0233, 0.3083, 0.5179], ["C", "2i", 0.0738, 0.6831, 0.2763], ["C", "2i", 0.0699, 0.2666, 0.6273], ["C", "2i", 0.0859, 0.4123, 0.1154], ["C", "2i", 0.1227, 0.6343, 0.8467], ["C", "2i", 0.1459, 0.5177, 0.1536], ["C", "2i", 0.1517, 0.2675, 0.4237], ["C", "2i", 0.1887, 0.7482, 0.8882], ["C", "2i", 0.2081, 0.4722, 0.7285], ["C", "2i", 0.2443, 0.1804, 0.6423], ["C", "2i", 0.2701, 0.5744, 0.77], ["C", "2i", 0.2759, 0.118, 0.7618], ["C", "2i", 0.3304, 0.1871, 0.4373], ["C", "2i", 0.3759, 0.1439, 0.5463], ["O", "2i", 0.046, 0.8329, 0.9189], ["O", "2i", 0.1285, 0.1413, 0.8453], ["O", "2i", 0.2198, 0.1114, 0.2179], ["O", "2i", 0.2593, 0.7219, 0.2444], ["O", "2i", 0.2841, 0.9618, 0.046], ["O", "2i", 0.3794, 0.7533, 0.8886], ["O", "2i", 0.3939, 0.2512, 0.9449], ["O", "2i", 0.4367, 0.0464, 0.774]], "relaxed_in": "r²SCAN+rVV10", "starting_structure": "a measured one from the Crystallography Open Database"}, "values": {"sites": {"Co1": {"Vzz_1e21_V_per_m2": -11.1, "asymmetry": 0.63, "Vzz_axis": "at 88° to its shortest bond (to O)", "isotope": "59Co", "quadrupole_coupling_size_MHz": 113, "highest_NQR_line_MHz": 23.1}, "Co2": {"Vzz_1e21_V_per_m2": -11.4, "asymmetry": 0.42, "Vzz_axis": "at 86° to its shortest bond (to O)", "isotope": "59Co", "quadrupole_coupling_size_MHz": 115, "highest_NQR_line_MHz": 24.3}, "H1": {"Vzz_1e21_V_per_m2": 2.87, "asymmetry": 0.07, "isotope": "2H", "quadrupole_coupling_size_MHz": 0.198, "highest_NQR_line_MHz": 0.152}, "H2": {"Vzz_1e21_V_per_m2": 3.02, "asymmetry": 0.11, "isotope": "2H", "quadrupole_coupling_size_MHz": 0.209, "highest_NQR_line_MHz": 0.162}, "H3": {"Vzz_1e21_V_per_m2": 2.86, "asymmetry": 0.04, "isotope": "2H", "quadrupole_coupling_size_MHz": 0.198, "highest_NQR_line_MHz": 0.15}, "H4": {"Vzz_1e21_V_per_m2": 2.7, "asymmetry": 0.05, "isotope": "2H", "quadrupole_coupling_size_MHz": 0.186, "highest_NQR_line_MHz": 0.142}, "H5": {"Vzz_1e21_V_per_m2": 4.31, "asymmetry": 0.08, "isotope": "2H", "quadrupole_coupling_size_MHz": 0.298, "highest_NQR_line_MHz": 0.229}, "H6": {"Vzz_1e21_V_per_m2": 4.07, "asymmetry": 0.01, "isotope": "2H", "quadrupole_coupling_size_MHz": 0.281, "highest_NQR_line_MHz": 0.212}, "H7": {"Vzz_1e21_V_per_m2": 2.86, "asymmetry": 0.05, "isotope": "2H", "quadrupole_coupling_size_MHz": 0.198, "highest_NQR_line_MHz": 0.151}, "H8": {"Vzz_1e21_V_per_m2": 3.64, "asymmetry": 0.12, "isotope": "2H", "quadrupole_coupling_size_MHz": 0.251, "highest_NQR_line_MHz": 0.196}, "H9": {"Vzz_1e21_V_per_m2": 2.85, "asymmetry": 0.06, "isotope": "2H", "quadrupole_coupling_size_MHz": 0.197, "highest_NQR_line_MHz": 0.151}, "H10": {"Vzz_1e21_V_per_m2": 2.87, "asymmetry": 0.05, "isotope": "2H", "quadrupole_coupling_size_MHz": 0.198, "highest_NQR_line_MHz": 0.151}, "H11": {"Vzz_1e21_V_per_m2": 2.81, "asymmetry": 0.04, "isotope": "2H", "quadrupole_coupling_size_MHz": 0.194, "highest_NQR_line_MHz": 0.148}, "H12": {"Vzz_1e21_V_per_m2": 3.61, "asymmetry": 0.11, "isotope": "2H", "quadrupole_coupling_size_MHz": 0.249, "highest_NQR_line_MHz": 0.194}, "H13": {"Vzz_1e21_V_per_m2": 2.88, "asymmetry": 0.03, "isotope": "2H", "quadrupole_coupling_size_MHz": 0.199, "highest_NQR_line_MHz": 0.151}, "C1": {"Vzz_1e21_V_per_m2": 2.42, "asymmetry": 0.5}, "C2": {"Vzz_1e21_V_per_m2": 2.82, "asymmetry": 0.19}, "C3": {"Vzz_1e21_V_per_m2": 5.23, "asymmetry": 0.21}, "C4": {"Vzz_1e21_V_per_m2": 2.52, "asymmetry": 0.38}, "C5": {"Vzz_1e21_V_per_m2": 3.66, "asymmetry": 0.22}, "C6": {"Vzz_1e21_V_per_m2": 2.85, "asymmetry": 0.43}, "C7": {"Vzz_1e21_V_per_m2": 3.32, "asymmetry": 0.13}, "C8": {"Vzz_1e21_V_per_m2": 3.6, "asymmetry": 0.06}, "C9": {"Vzz_1e21_V_per_m2": 3.46, "asymmetry": 0.46}, "C10": {"Vzz_1e21_V_per_m2": 3.09, "asymmetry": 0.15}, "C11": {"Vzz_1e21_V_per_m2": 2.18, "asymmetry": 0.51}, "C12": {"Vzz_1e21_V_per_m2": 3.31, "asymmetry": 0.06}, "C13": {"Vzz_1e21_V_per_m2": 3.46, "asymmetry": 0.46}, "C14": {"Vzz_1e21_V_per_m2": 3.25, "asymmetry": 0.02}, "C15": {"Vzz_1e21_V_per_m2": 3.39, "asymmetry": 0.11}, "O1": {"Vzz_1e21_V_per_m2": -11.9, "asymmetry": 0.85, "isotope": "17O", "quadrupole_coupling_size_MHz": 7.39, "highest_NQR_line_MHz": 2.0}, "O2": {"Vzz_1e21_V_per_m2": -11.4, "asymmetry": 0.84, "isotope": "17O", "quadrupole_coupling_size_MHz": 7.05, "highest_NQR_line_MHz": 1.92}, "O3": {"Vzz_1e21_V_per_m2": -12.8, "asymmetry": 0.98, "isotope": "17O", "quadrupole_coupling_size_MHz": 7.9, "highest_NQR_line_MHz": 2.1}, "O4": {"Vzz_1e21_V_per_m2": -17.1, "asymmetry": 0.06, "isotope": "17O", "quadrupole_coupling_size_MHz": 10.6, "highest_NQR_line_MHz": 3.17}, "O5": {"Vzz_1e21_V_per_m2": 9.54, "asymmetry": 0.31, "isotope": "17O", "quadrupole_coupling_size_MHz": 5.9, "highest_NQR_line_MHz": 1.74}, "O6": {"Vzz_1e21_V_per_m2": -11.7, "asymmetry": 0.61, "isotope": "17O", "quadrupole_coupling_size_MHz": 7.24, "highest_NQR_line_MHz": 2.04}, "O7": {"Vzz_1e21_V_per_m2": -13.2, "asymmetry": 0.79, "isotope": "17O", "quadrupole_coupling_size_MHz": 8.2, "highest_NQR_line_MHz": 2.24}, "O8": {"Vzz_1e21_V_per_m2": -12.4, "asymmetry": 0.57, "isotope": "17O", "quadrupole_coupling_size_MHz": 7.7, "highest_NQR_line_MHz": 2.19}}}, "ground_state": {"method": "r²SCAN+rVV10", "program": "dft", "energy_above_hull_meV_per_atom": 168, "magnetic_order": "ferrimagnetic", "kind_of_order_is_decided_in_this_method": false}, "notes_on_the_results": {"notes": ["By Löwdin's projections, Co1's d orbitals hold 7.25 electrons, and dxy + dx²−y² − (dxz + dyz)/2 − dz² is −0.45, with z along the axis of Vzz; Co2's d orbitals hold 7.26 electrons, and dxy + dx²−y² − (dxz + dyz)/2 − dz² is −0.46, with z along the axis of Vzz. These counts move charge from anions to cations, so they compare only between sites with like neighbours, and to about 0.03 electron. A positive imbalance makes Vzz more positive, but uneven p orbitals, which aren't counted, often outweigh it.", "Where the asymmetry is near 1, Vzz's sign and axis say little.", "The remaining notes are on the crystal's structure and ground state.", "Its volume ends 5% smaller than in the measured structure from which it began. The calculation leaves out thermal and zero-point expansion.", "The magnetic order is undecided, since the lowest states are too close to rank with confidence."]}, "run_times": {"this_property": ["r²SCAN+rVV10 single point with electric field gradients (75 atoms, 60 k-points, spin-polarised): 6.4 min on 16 vCPUs (AMD EPYC).", "r²SCAN+rVV10 single point (75 atoms, 60 k-points, spin-polarised): 8.4 min on 16 vCPUs (AMD EPYC).", "Together these used 3.9 vCPU-hours."]}}